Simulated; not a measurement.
{"formula": "DyCoSn", "space_group": "Pnma", "property": "altermagnetism and spin splitting", "method": {"name": "r²SCAN", "program": "Our DFT code and BoltzTraP2 26.3.1", "known_error": "Its classing of a given order agreed with a second analysis for all 137 antiferromagnets in our tests, and r²SCAN overstated the largest splitting by 40% in the one metal that we set against photoemission (Yang et al., arXiv:2405.12575)."}, "notes": ["A mean splitting is over a k-mesh with points where symmetry allows no splitting, which in our tests made it typically 5% too low, and can hide most of a small one.", "The class leaves out the moments of the 4f electrons that are held in the core, and so holds only while those have no order of their own.", "The remaining notes are on the crystal's structure and ground state.", "Dy is calculated as trivalent, with its 4f electrons held in the core, so their moment and levels are left out. Its PAW file is pslibrary's, regenerated with an added f projector that was set by agreement with VASP.", "r²SCAN puts the magnetic metals Cr, Fe and Co too low in energy beside many of their compounds, so one that has been made can seem unstable, most of all where that element is among its competing phases.", "A non-collinear magnetic order, of which none was calculated, may be lower.", "The ground state's values with spin–orbit coupling are our DFT code's without it, plus the changes that VASP finds in r²SCAN, since our DFT code can't add it with our PAW files that hold 4f electrons in the core.", "r²SCAN can give a metal moments that are too large, or that the real one lacks, and can choose the wrong order."], "caution": "Some of these results are doubtful; see the notes after them.", "structure": {"cell": {"a": 7.344, "b": 4.584, "c": 7.437}, "sites": [["Dy", "4c", 0.024, 0.25, 0.2119], ["Co", "4c", 0.3429, 0.25, 0.9335], ["Sn", "4c", 0.2084, 0.25, 0.6026]], "relaxed_in": "r²SCAN", "starting_structure": "a calculated one from the Materials Project"}, "values": {"is_altermagnet_without_4f_moments": true, "largest_spin_moment_within_a_sphere_without_4f_moments_μB": 1.62, "wave_type": "d", "mean_splitting_in_the_top_1_eV_of_filled_states_eV": 0.045, "mean_splitting_in_the_bottom_1_eV_of_empty_states_eV": 0.064, "largest_splitting_in_those_filled_states_eV": 0.272, "largest_spin_polarisation_of_a_current_percent": null, "is_clearly_below_other_sorts_of_order": null, "best_other_order_less_best_altermagnet_meV_per_magnetic_atom": 13}, "ground_state": {"method": "r²SCAN", "program": "our DFT code", "energy_above_hull_meV_per_atom": 51, "magnetic_order_without_4f_moments": "antiferromagnetic"}, "notes_on_the_results": {"notes": ["In the calculated order, spins are parallel out to 3.40 Å, and opposed in 3/4 of the Co–Co pairs at 4.58 Å and in none at 5.62 Å. The real crystal's pattern can be another.", "It is an altermagnet, of d-wave type. No translation or inversion takes one spin's atoms to the other's, but a twofold screw rotation does. So the two spins' bands are split, with a sign that changes across two surfaces through Γ. Of the orders that were searched, the best that isn't an altermagnet lies 13 meV per Co higher. That compares the best order of each sort on the structure and k-points of the search's rougher runs, and so leaves out what each gains by relaxing. An order that alternates from cell to cell is no altermagnet. For each of the 7 distinct ways to double the cell, the one that is most like this order was also run, with no atom moved from this order's own relaxed structure. The lowest of those, which alternates across the (010) planes, lies 17 meV per Co higher. The energy that is given for the best other order counts the lowest of the doubled cells too.", "The splittings leave out spin–orbit coupling, and are between each band and the same band of the other spin at its k-point. The largest splitting found in the top 1 eV of the filled states is 0.27 eV, between −0.83 and −0.56 eV from the Fermi level, at a point near k = (0.21, 0.28, 0.21). Bands are paired in order of energy, which understates a splitting where they cross. By BoltzTraP2, at 300 K and with one relaxation time for both spins, a current is polarised by 4% at most, which is less than the k-mesh resolves. Here k is in the reciprocal axes of the conventional cell.", "The remaining notes are on the crystal's structure and ground state.", "Learned potentials relaxed some other structures of this formula and put them higher, and DFT didn't calculate them, so one may still be lower."]}, "run_times": {"this_property": ["BoltzTraP2, band interpolation and Boltzmann transport for one spin (12 atoms, 7 bands, 250 irreducible k-points): 2 s on 16 vCPUs (AMD EPYC).", "Our DFT code, r²SCAN single point, 8 runs (spin-polarised): from 28 s (12 atoms, 192 k-points) to 64 s (24 atoms, 96 k-points) on 16 vCPUs (AMD EPYC), summing to 5.8 min.", "Together these used 93 vCPU-minutes."]}}